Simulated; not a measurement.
{"formula": "RbCeGeS4", "space_group": "P2_1/m", "property": "orbital make-up of the electronic states", "method": {"name": "r²SCAN+rVV10, with Löwdin's projections of the states", "program": "our DFT code", "known_error": "In our tests on 61 crystals, our DFT code and VASP agreed within 0.05 eV on a centre and 1 point on a share nine times in ten, but another choice of orbitals often changes a share by 10 to 60% of itself, and typically moves a centre by 0.1 eV, or by 0.3 for an early metal's d and 0.7 for a metal's p."}, "notes": ["Our DFT code projects the states on free atoms' orbitals, made orthogonal by Löwdin's method, and our own script averages over energy, so counts and shares are approximate.", "A shell's centre is the mean energy of the middle 80% of its filled states, over all its element's atoms, and its marks are the means around their 10% and 90% points. Its count includes its share of the bonds, so a formally empty shell has one too.", "Energies are from the valence-band top, and states are counted down to −12 eV, or −17 for Rb 4p, Ce 5d, Ge 4s, Ge 4p and S 3p. A shell may have gaps between its marks, so its centre is a mean and needn't be a level. Weight in a distant band can pull a mark far out, and the centre too.", "The shares of the highest filled and the lowest empty state are means over any states that are degenerate with them. Those within 0.3 eV can differ, since a flatter band nearby can outweigh that state.", "The rest of the states lies in shells that aren't named, such as most elements' outer s, or in no orbital, as between the atoms. Most metals' empty p shells aren't projected on, so their neighbours' counts and shares take in part of that weight.", "The d shell of Ce is wide enough to take in part of the neighbours' states, so its weight in the filled states can be too high.", "These states are calculated without spin–orbit coupling, which would split Ce 4f and Rb 4p.", "The remaining notes are on the crystal's structure and ground state.", "r²SCAN leaves the 4f electron of trivalent Ce at the Fermi level, which can make an insulator a metal. A partly filled 4f shell has several states in r²SCAN, and a calculation can end in one that is up to 0.1 eV per atom above the lowest.", "r²SCAN+rVV10 can choose the wrong magnetic order, or give one to a crystal that really has none."], "caution": "The crystal's structure or ground state is in some doubt; see the notes after the results.", "structure": {"cell": {"a": 6.606, "b": 6.65, "c": 8.956, "beta": 108.07}, "sites": [["Rb", "2e", 0.234, 0.25, 0.4368], ["Ce", "2e", 0.2637, 0.25, 0.9465], ["Ge", "2e", 0.7122, 0.25, 0.8193], ["S", "2e", 0.9101, 0.25, 0.0699], ["S", "2e", 0.9092, 0.25, 0.663], ["S", "4f", 0.4915, 0.5077, 0.7829]], "relaxed_in": "r²SCAN+rVV10", "starting_structure": "a calculated one from the Alexandria database"}, "values": {"filled_shells": {"Rb 4p": {"electrons_per_atom": 6.0, "centre_eV": -11.27, "lower_mark_eV": -11.3, "upper_mark_eV": -11.2}, "Ce 5d": {"electrons_per_atom": 1.7, "centre_eV": null, "lower_mark_eV": null, "upper_mark_eV": -2.2}, "Ce 4f": {"electrons_per_atom": 1.2, "centre_eV": -0.26, "lower_mark_eV": -2.3, "upper_mark_eV": 0.0}, "Ge 4s": {"electrons_per_atom": 1.1, "centre_eV": -11.04, "lower_mark_eV": -14.9, "upper_mark_eV": -7.9}, "Ge 4p": {"electrons_per_atom": 2.2, "centre_eV": null, "lower_mark_eV": null, "upper_mark_eV": -4.1}, "S 3p": {"electrons_per_atom": 4.7, "centre_eV": -3.08, "lower_mark_eV": -5.5, "upper_mark_eV": -1.9}}, "shares_within_0.3_eV_of_the_valence_band_top_percent": {"Ce 4f": 98, "S 3p": 2}, "shares_within_0.3_eV_of_the_conduction_band_bottom_percent": {"Ce 4f": 95, "S 3p": 2, "Ce 5d": 1, "the rest": 1}, "shares_of_the_highest_filled_state_percent": {"Ce 4f": 97, "S 3p": 2}, "shares_of_the_lowest_empty_state_percent": {"Ce 4f": 98, "S 3p": 1, "the rest": 1}}, "ground_state": {"method": "r²SCAN+rVV10", "program": "our DFT code", "energy_above_hull_meV_per_atom": 0, "magnetic_order": "antiferromagnetic"}, "notes_on_the_results": {"notes": ["Part of Ce 5d lies far down, among the s bands, which pull its lower mark down to −12.9 eV, and can pull its centre too, which comes out at −4.40 eV, so neither is given as a value.", "Part of Ge 4p lies far down, among the s bands, which pull its lower mark down to −13.2 eV, and can pull its centre too, which comes out at −7.32 eV, so neither is given as a value.", "The highest energy at which Rb 4p holds most of the states is −11.18 eV, and the next band begins 2.80 eV above that.", "The remaining notes are on the crystal's structure and ground state.", "Beside the open 4f shell of trivalent Ce, the gap in r²SCAN+rVV10 usually opens at the 4f levels, and one of this size was typically a third of HSE06's in our tests."]}, "run_times": {"this_property": ["Our DFT code, r²SCAN+rVV10 single point with density of states (28 atoms, 4×4×4 k-mesh, 252-point k-mesh for the density of states, spin-polarised): 17 min on 16 vCPUs (AMD EPYC)."]}}